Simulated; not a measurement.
{"formula": "BaCa2P2", "space_group": "P-3m1", "property": "Seebeck coefficient against doping and temperature", "of": {"carriers": "holes"}, "method": {"name": "Boltzmann equation at a constant relaxation time, on HSE06's bands with spin–orbit coupling, as our own script fitted them to its levels and r²SCAN's", "program": "The DFT code and BoltzTraP2 26.3.1", "known_error": "In our only tests with gaps over 1 eV in r²SCAN, on three oxides and TiCoSb, whose gaps reach 2.2 eV, it fell short of all 14 measured coefficients, typically by a third."}, "notes": ["BoltzTraP2 interpolated the bands from 173 k-points that symmetry leaves distinct, and misses further points near the edges by about 6 meV.", "Each mass is that of one parabolic band with as many holes and the same conductivity or Seebeck coefficient.", "The values without an axis are for grains of all orientations side by side.", "While one sign of carrier conducts, the coefficient depends on how the relaxation time changes with energy, and not on its length. The second set of values has scattering in proportion to the density of states, which in doped crystals missed measurements by more, nearly always falling short, and sometimes had the wrong sign.", "Doping only moves the Fermi level in the static crystal's bands, which is crude at 10²¹ per cm³. Phonon drag and polarons are left out, and whether the crystal can be so doped or so heated isn't calculated.", "The remaining notes are on the crystal's structure and ground state.", "The gap in r²SCAN+rVV10 is typically 20 to 30% too narrow, by our tests."], "caution": "Some of these results are doubtful; see the notes after them.", "structure": {"cell": {"a": 4.752, "c": 7.807}, "sites": [["Ba", "1a", 0, 0, 0], ["Ca", "2d", "1/3", "2/3", 0.3622], ["P", "2d", "1/3", "2/3", 0.7418]], "relaxed_in": "r²SCAN+rVV10", "starting_structure": "a calculated one, made by putting other elements into a structure from the Materials Project or the Crystallography Open Database and relaxing it with the learned potential PET-OMat"}, "values": {"net_doping_per_cm3": [1e+18, 1e+19, 1e+20, 1e+21], "seebeck_coefficient_microvolt_per_K": {"300 K": [656, 460, 283, 154], "600 K": [804, 606, 409, 222], "900 K": [854, 655, 457, 262]}, "seebeck_coefficient_with_scattering_by_density_of_states_microvolt_per_K": {"300 K": [517, 321, 137, 6], "600 K": [672, 474, 279, 104], "900 K": [754, 556, 359, 173]}, "seebeck_coefficient_by_axis_microvolt_per_K": {"a": {"300 K": [743, 546, 356, 182], "600 K": [827, 628, 430, 234], "900 K": [859, 661, 462, 264]}, "c": {"300 K": [580, 384, 201, 78], "600 K": [749, 551, 356, 185], "900 K": [837, 639, 442, 256]}}, "conductivity_over_relaxation_time_1e18_per_ohm_m_s": {"300 K": [0.016, 0.16, 1.5, 11], "600 K": [0.0082, 0.082, 0.81, 7.2], "900 K": [0.0059, 0.059, 0.59, 5.5]}, "conductivity_over_relaxation_time_by_axis_1e18_per_ohm_m_s": {"a": {"300 K": [0.011, 0.11, 1.2, 12], "600 K": [0.0087, 0.087, 0.87, 8.3], "900 K": [0.0066, 0.066, 0.66, 6.3]}, "c": {"300 K": [0.026, 0.25, 2.1, 8.5], "600 K": [0.0072, 0.072, 0.69, 5.2], "900 K": [0.0044, 0.044, 0.43, 3.9]}}, "fermi_level_below_the_valence_band_top_eV": {"300 K": [-0.12, -0.06, 0.0, 0.08], "600 K": [-0.34, -0.22, -0.1, 0.02], "900 K": [-0.59, -0.41, -0.23, -0.05]}, "conductivity_mass_in_electron_masses": {"300 K": [1.8, 1.8, 1.9, 2.7], "600 K": [3.4, 3.4, 3.5, 3.9], "900 K": [4.8, 4.8, 4.8, 5.1]}, "seebeck_mass_in_electron_masses": {"300 K": [3.5, 3.6, 4.1, 6.4], "600 K": [5.5, 5.5, 5.6, 5.8], "900 K": [5.4, 5.4, 5.4, 5.4]}, "highest_power_factor_over_relaxation_time_1e10_W_per_m_K2_s": {"300 K": 25, "600 K": 36, "900 K": 38}, "doping_at_that_power_factor_per_cm3": {"300 K": 1e+21, "600 K": 1e+21, "900 K": 1e+21}, "seebeck_coefficient_at_that_power_factor_microvolt_per_K": {"300 K": 154, "600 K": 222, "900 K": 262}, "gap_of_these_bands_eV": 2.16}, "ground_state": {"method": "r²SCAN+rVV10", "program": "dft", "energy_above_hull_meV_per_atom": 0, "magnetic_order": "none"}, "notes_on_the_results": {"notes": ["The bands are r²SCAN's, corrected by a fit to HSE06's own levels at 55 k-points. Near the edges the fit misses a point that is left out of it by about 5 meV, on average.", "The bands have a gap of 2.16 eV, against a gap of 1.80 eV in r²SCAN with spin–orbit coupling.", "Within 0.3 eV of their top, the valence bands have maxima at Γ (one valley), at L (3 valleys, 0.08 eV lower), at A (one valley, 0.09 eV lower), at A (one valley, 0.14 eV lower) and further off at other points. Valleys with a barrier of under 15 meV between them count as one.", "The highest power factor is sought among the dopings of 10¹⁷ to 10²¹ per cm³ that give the coefficient the carriers' own sign, and leave the Fermi level within 0.5 eV of the gap. At 300, 600 and 900 K it is still rising at one of those limits."]}, "run_times": {"this_property": ["r²SCAN single point, 2 runs (5 atoms): 7 s (75 k-points) and 10 s (288 k-points) on 4 vCPUs (AMD EPYC).", "r²SCAN single point with band energies, 2 runs (5 atoms, 75 k-points): 8 s (bands at 41 k-points) and 9 s (bands at 68 k-points) on 4 vCPUs (AMD EPYC).", "r²SCAN+SOC single point with band energies, 4 runs (5 atoms, 75 k-points): from 9 s (bands at 4 k-points) to 22 s (bands at 38 k-points) on 4 vCPUs, summing to 51 s.", "r²SCAN+SOC single point with band energies, 2 runs (5 atoms, 75 k-points): 7 s (bands at 54 k-points) and 12 s (bands at 125 k-points) on 16 vCPUs (AMD EPYC).", "Gaussian-process model of a hybrid's correction to the bands, 3 runs: 1 to 2 s each on 4 vCPUs (AMD EPYC), summing to 5 s.", "HSE06+SOC single point with band energies, 2 runs (5 atoms, 36 k-points, light settings): 47 s (bands at 20 k-points) and 67 s (bands at 28 k-points) on 16 vCPUs (AMD EPYC).", "BoltzTraP2, band interpolation and Boltzmann transport (5 atoms, 7 bands, 173 irreducible k-points): 7 s on 4 vCPUs (AMD EPYC).", "BoltzTraP2, band interpolation and search for valleys (5 atoms, 7 bands, 173 irreducible k-points): 3 s on 4 vCPUs (AMD EPYC).", "Together these used 42 vCPU-minutes."]}}